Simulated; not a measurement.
{"formula": "Rb2SrCd2O4", "space_group": "C2/m", "property": "spin–orbit splittings at the band edges", "method": {"name": "r²SCAN with spin–orbit coupling", "program": "dft", "known_error": "In our tests on 11 semiconductors with no atom heavier than tellurium, r²SCAN's split-off energies were typically 5% under the measured ones (in Carrier and Wei, arXiv:cond-mat/0403409), while its gaps are usually too narrow, and its spin splittings have had only one test against measurement (Sakano et al., arXiv:1205.3005)."}, "notes": ["The bands, and so the gap, were made self-consistent with spin–orbit coupling, with no atom moved.", "The crystal has an inversion, which with time reversal keeps every level twofold, so no band's spins are split.", "The remaining notes are on the crystal's structure and ground state.", "The gap of an oxide of Zn, Cd, In or tetravalent Sn in r²SCAN is often half the real one."], "structure": {"cell": {"a": 13.118, "b": 3.797, "c": 9.3, "beta": 129.26}, "sites": [["Rb", "4i", 0.1758, 0, 0.7821], ["Sr", "2a", 0, 0, 0], ["Cd", "4i", 0.3697, 0, 0.6289], ["O", "4i", 0.2184, 0, 0.3334], ["O", "4i", 0.4387, 0, 0.118]], "relaxed_in": "r²SCAN", "starting_structure": "a calculated one from the Alexandria database"}, "values": {"r²SCAN_gap_without_the_coupling_eV": 1.76, "r²SCAN_gap_with_the_coupling_eV": 1.76, "valence_top_at": "Γ", "conduction_bottom_at": "Γ", "valence_spin_splitting_meV": 0, "valence_spin_splitting_coefficient_α_eV_Å": 0, "conduction_spin_splitting_meV": 0, "conduction_spin_splitting_coefficient_α_eV_Å": 0}, "ground_state": {"method": "r²SCAN", "program": "dft", "energy_above_hull_meV_per_atom": 0, "magnetic_order": "none"}, "notes_on_the_results": {"notes": ["Without the coupling, neither edge is a threefold level that lies clear of the other bands, so no split-off energy is given."]}, "run_times": {"this_property": ["r²SCAN+SOC single point with band energies (9 atoms, 60 k-points, with a search for the band edges over many further k-points): 14 s on 16 vCPUs (Intel Xeon)."]}}